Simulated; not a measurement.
{"formula": "Zn2SiO4", "space_group": "I-42m", "property": "phonon spectrum", "method": {"name": "harmonic phonons by finite displacements in r²SCAN", "program": "The DFT code for the forces and phonopy 4.13 for the interpolation, with our own scripts for the force constants and sums", "known_error": "In our tests of r²SCAN on insulators without moments, the highest optical frequency at Γ, without any longitudinal shift, was typically 1.3% from the measured one (91 crystals) and the entropy at 298 K 1.2% (62), with nine in ten within about 6 and 4%, but one soft polar mode was 30% too low."}, "notes": ["The force constants are from frozen waves at 13 distinct wavevectors, on a superlattice that is at least 18 Å across.", "The LO–TO splitting is from Born charges and ε∞ found by perturbation theory with r²SCAN.", "The optical frequencies at Γ are without the shift of the longitudinal modes.", "The sums over the modes are given whether or not the crystal survives to each temperature, and leave out anharmonicity and thermal expansion.", "An instability between the calculated wavevectors could be missed, as could a weak one to a uniform strain.", "The Debye temperature is that of a Debye spectrum with the same mean frequency, and can lie far from the usual one, which rests on the sound waves.", "The dispersion's lines are in the reciprocal axes of the conventional cell, and run from Γ up to the wave that doubles the primitive cell. A point with * is interpolated, which is least sure for the lowest branches, and can make a real mode imaginary. At ζ = 0 the longitudinal modes have their shift for that direction.", "Wavevectors q are in the reciprocal axes of the conventional cell.", "The remaining notes are on the crystal's structure and ground state.", "The gap in r²SCAN is typically 20 to 30% too narrow, by our tests."], "caution": "The crystal's structure or ground state is in some doubt; see the notes after the results.", "structure": {"cell": {"a": 4.727, "c": 7.692}, "sites": [["Zn", "4d", 0, 0.5, 0.25], ["Si", "2a", 0, 0, 0], ["O", "8i", 0.2, 0.2, 0.1215]], "relaxed_in": "r²SCAN", "starting_structure": "a calculated one from the Alexandria database"}, "values": {"has_imaginary_modes": false, "highest_frequency_cm-1": 1000, "optical_frequencies_at_gamma_cm-1": [144, 178, 178, 219, 219, 274, 371, 371, 377, 459, 511, 544, 568, 568, 846, 892, 911, 911], "highest_longitudinal_frequency_at_gamma_cm-1": 1000, "frequencies_at_zone_boundary_cm-1": {"q = (1/2, 0, 1/2)": [68, 117, 124, 146, 172, 176, 208, 211, 300, 361, 372, 386, 448, 472, 548, 589, 610, 848, 905, 927, 966], "q = (1/2, 1/2, 0)": [81, 92, 132, 135, 143, 180, 184, 244, 333, 354, 370, 377, 442, 463, 530, 598, 610, 849, 922, 930, 944], "q = (0, 0, 1)": [104, 113, 113, 172, 172, 182, 192, 192, 294, 389, 389, 417, 431, 449, 568, 568, 598, 848, 920, 920, 1000]}, "dispersion_cm-1": {"(ζ, 0, 0)": {"ζ = 0": [0, 0, 0, 144, 178, 193, 219, 228, 274, 371, 377, 394, 459, 511, 544, 568, 630, 846, 892, 911, 984], "ζ = 1/4*": [51, 63, 95, 143, 165, 196, 203, 225, 288, 372, 373, 382, 458, 496, 549, 569, 628, 847, 895, 919, 975], "ζ = 1/2": [96, 107, 121, 138, 168, 183, 190, 223, 302, 364, 378, 383, 449, 469, 555, 570, 623, 848, 903, 944, 954], "ζ = 3/4*": [104, 112, 114, 162, 166, 178, 188, 211, 301, 379, 389, 399, 435, 453, 562, 569, 609, 848, 914, 931, 980], "ζ = 1": [104, 113, 113, 172, 172, 182, 192, 192, 294, 389, 389, 417, 431, 449, 568, 568, 598, 848, 920, 920, 1000]}, "(ζ, ζ, 0)": {"ζ = 0": [0, 0, 0, 144, 178, 193, 219, 228, 274, 371, 377, 394, 459, 511, 544, 568, 630, 846, 892, 911, 984], "ζ = 1/8*": [30, 48, 74, 142, 174, 194, 211, 223, 283, 366, 375, 393, 460, 503, 541, 575, 627, 847, 894, 914, 980], "ζ = 1/4": [57, 84, 130, 135, 159, 195, 197, 216, 303, 357, 371, 389, 461, 482, 536, 587, 621, 848, 901, 920, 970], "ζ = 3/8*": [73, 114, 114, 137, 147, 187, 190, 231, 324, 353, 370, 383, 456, 462, 532, 595, 613, 849, 912, 927, 956], "ζ = 1/2": [81, 92, 132, 135, 143, 180, 184, 244, 333, 354, 370, 377, 442, 463, 530, 598, 610, 849, 922, 930, 944]}, "(0, 0, ζ)": {"ζ = 0": [0, 0, 0, 144, 178, 178, 219, 219, 355, 371, 371, 377, 478, 511, 544, 568, 568, 846, 911, 911, 1000], "ζ = 1/4*": [36, 36, 60, 140, 177, 177, 216, 216, 345, 374, 374, 386, 474, 491, 560, 568, 568, 847, 913, 913, 1000], "ζ = 1/2": [74, 74, 116, 127, 175, 175, 208, 208, 327, 380, 380, 398, 462, 466, 568, 568, 580, 847, 915, 915, 1000], "ζ = 3/4*": [102, 102, 111, 162, 173, 173, 197, 197, 306, 386, 386, 410, 440, 455, 568, 568, 593, 848, 918, 918, 1000], "ζ = 1": [104, 113, 113, 172, 172, 182, 192, 192, 294, 389, 389, 417, 431, 449, 568, 568, 598, 848, 920, 920, 1000]}}, "density_of_states": {"bin_width_cm-1": 50, "percent_of_modes": [1, 6, 11, 14, 6, 1, 4, 14, 3, 7, 3, 6, 4, 0, 0, 0, 5, 1, 10, 4]}, "mean_frequency_cm-1": 426, "mean_frequency_by_element_cm-1": {"Zn": 185, "Si": 589, "O": 506}, "debye_temperature_of_the_mean_frequency_K": 817, "widest_gap_cm-1": 216, "branch_groups": [{"branches": 8, "range_cm-1": [0, 244], "kinetic_energy_percent": {"Zn": 63, "O": 30}}, {"branches": 4, "range_cm-1": [274, 417], "kinetic_energy_percent": {"O": 66, "Zn": 19, "Si": 15}}, {"branches": 2, "range_cm-1": [431, 511], "kinetic_energy_percent": {"O": 79, "Si": 16}}, {"branches": 3, "range_cm-1": [530, 630], "kinetic_energy_percent": {"O": 89}}, {"branches": 1, "range_cm-1": [846, 851], "kinetic_energy_percent": {"O": 99}}, {"branches": 3, "range_cm-1": [892, 1000], "kinetic_energy_percent": {"O": 58, "Si": 42}}], "zero_point_energy_meV_per_atom": 79.2, "vibrational_free_energy_meV_per_atom": {"50 K": 79, "100 K": 78, "200 K": 69, "298 K": 53, "600 K": -28, "1000 K": -188}, "vibrational_entropy_J_per_K_mol_atoms": {"50 K": 1.3, "100 K": 4.8, "200 K": 12.0, "298 K": 18.2, "600 K": 32.3, "1000 K": 44.2}, "isochoric_heat_capacity_J_per_K_mol_atoms": {"50 K": 2.9, "100 K": 7.5, "200 K": 13.7, "298 K": 17.5, "600 K": 22.3, "1000 K": 23.9}, "isochoric_specific_heat_at_298_K_J_per_g_K": 0.549, "mean_on_site_force_constant_N_per_m": {"Zn": 178, "Si": 742, "O": 304}, "rms_displacement_along_one_axis_at_298_K_Å": {"Zn": 0.088, "Si": 0.075, "O": 0.09}, "rms_displacement_along_one_axis_at_0_K_Å": {"Zn": 0.043, "Si": 0.042, "O": 0.056}, "rms_displacement_by_axis_at_298_K_Å": {"Zn": {"c": 0.098, "perpendicular to c": 0.082}, "Si": {"c": 0.074, "perpendicular to c": 0.075}, "O": {"c": 0.095, "perpendicular to c": 0.087}}}, "measured": ["Measured on Zn2SiO4 (willemite, R-3): Debye temperature 815 K (298 K, calorimetric, effective value from heat capacity at room temperature).", "Measured on Zn2SiO4 (willemite, R-3): Debye temperature 815 K (298 K, calorimetric, effective value from room-temperature heat capacity).", "Measured on Zn2SiO4 (R-3): heat capacity 123.3 J/(mol K) (298.15 K, evaluated compilation).", "Measured on Zn2SiO4 (willemite, R-3): heat capacity 124 J/(mol K) (300 K).", "Measured on Zn2SiO4 (R-3): heat capacity 29.48 cal/(mol K) (single crystal, 298.15 K).", "Measured on Zn2SiO4 (willemite, R-3): standard entropy 31.4 cal/(mol K) (298 K).", "Measured on Zn2SiO4 (hexagonal, R-3): standard entropy 131.4 J/(mol K) (298 K)."], "ground_state": {"method": "r²SCAN", "program": "dft", "energy_above_hull_meV_per_atom": 30, "magnetic_order": "none"}, "notes_on_the_results": {"notes": ["The zone's boundary is listed only where a wave doubles the cell. The softest mode there has 69% of its kinetic energy on Zn, 20% on O and 11% on Si, and moves the atoms mostly along c. Zn moves furthest.", "The remaining notes are on the crystal's structure and ground state.", "The crystal lies 30 meV per atom above another structure of this formula, a measured one (COD 9007627) in space group R-3."]}, "run_times": {"this_property": ["r²SCAN single point, 30 runs: from 8 s (7 atoms, 256 k-points) to 29 s (14 atoms, 128 k-points) on 4 vCPUs (AMD EPYC), summing to 10 min.", "r²SCAN single point, 80 runs (28 atoms, 64 k-points): 8 to 19 s each on 16 vCPUs (AMD EPYC), summing to 19 min.", "r²SCAN DFPT permittivity and Born charges with their ground state (7 atoms, 5×5×5 k-mesh, further k-points of its own for the field's response): 12 s on 4 vCPUs (AMD EPYC).", "phonopy, phonon spectrum and thermal properties from given force constants (7 atoms): 3 s on 4 vCPUs (Intel Xeon).", "phonopy, phonon density of states from given force constants (7 atoms): 3 s on 4 vCPUs (Intel Xeon).", "phonopy, phonon dispersion from given force constants (7 atoms): 2 s on 4 vCPUs (Intel Xeon).", "Together these used 5.8 vCPU-hours."]}}